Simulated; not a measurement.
{"formula": "MgCo2S4", "space_group": "Fd-3m", "property": "band gap", "method": {"name": "HSE06, without phonons or spin–orbit coupling, but for the values that name the coupling", "program": "dft", "known_error": "In our tests on eight compounds of Cr, Fe, Co or Ni without moments, HSE06's gap was always wider than the measured one, by 0.5 to 2.3 eV, about as much as it lay above plain r²SCAN's."}, "notes": ["If this gap lies between the filled and the empty d levels of Co, HSE06 may overstate it, since in pyrite it sets such levels over 1 eV farther apart than GW does (Zhang and Jiang, 2021, Front. Chem. 9, 747972)."], "values": {"band_gap_eV": 1.93, "gap_type": "indirect", "valence_top_at": "Γ", "conduction_bottom_at": "X", "least_direct_gap_eV": 2.63, "least_direct_gap_at": "X", "band_gap_with_spin_orbit_eV": 1.92}, "structure": {"origin_choice": 2, "cell": {"a": 9.758}, "sites": [["Mg", "8a", 0.125, 0.125, 0.125], ["Co", "16d", 0.5, 0.5, 0.5], ["S", "32e", 0.2674, 0.2674, 0.2674]], "relaxed_in": "r²SCAN", "starting_structure": "a calculated one from the Materials Project"}, "ground_state": {"method": "r²SCAN", "program": "dft", "energy_above_hull_meV_per_atom": 71, "band_gap_eV": 1.15, "magnetic_order": "none"}, "notes_on_the_results": {"notes": ["The gap with spin–orbit coupling is HSE06's, less the 0.01 eV that the coupling takes from the gap in r²SCAN on this structure."]}, "run_times": {"this_property": ["HSE06 single point with band energies (14 atoms, 4×4×4 k-mesh, bands at 2 k-points): 21 s on 16 vCPUs (AMD EPYC).", "r²SCAN+SOC single point with band energies (14 atoms, 4×4×4 k-mesh, with a search for the band edges over many further k-points): 8 s on 16 vCPUs (AMD EPYC).", "Together these used 7.7 vCPU-minutes.", "Of these, the runs added for a study of the band edges with spin–orbit coupling (methods run: r²SCAN+SOC) used 2.1 vCPU-minutes.", "A calculation may also rest on runs that weren't added for it."]}}